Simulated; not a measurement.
{"formula": "Cu2CoSnS4", "space_group": "I-42m", "property": "surface energy and band edges", "of": {"face": "(1 1 2)", "terminations": ["Cu2CoSn, with S at 0.65 Å beneath it as cut", "3 S, with S at 0.16 Å beneath it as cut"]}, "method": {"name": "r²SCAN on a slab", "program": "dft"}, "notes": ["Those differ slightly, which adds to the error of any difference between the runs, and can by itself fail a check.", "The cut breaks 4.0 Cu–S (2.29 Å), 2.0 Co–S (2.29 Å) and 2.0 Sn–S (2.45 Å) bonds per nm², for the two new faces together.", "The slab's two sides differ, so its energy and stress are their means, and any pair of numbers is in the order of the terminations.", "The slab is bare and stoichiometric. A learned potential (PET-OMat) chose its cut.", "The values leave out spin–orbit coupling.", "The remaining notes are on the crystal's structure and ground state.", "r²SCAN can choose the wrong magnetic order, or give one to a crystal that really has none."], "caution": "Some of these results are doubtful; see the notes after them.", "structure": {"cell": {"a": 5.382, "c": 10.712}, "sites": [["Cu", "4d", 0, 0.5, 0.25], ["Co", "2a", 0, 0, 0], ["Sn", "2b", 0, 0, 0.5], ["S", "8i", 0.2369, 0.2369, 0.1315]], "relaxed_in": "r²SCAN", "starting_structure": "a measured one from the Crystallography Open Database", "slab": {"atoms": 96, "thickness_A": 18.6, "surface_cell": {"a": 10.05, "b": 10.05, "gamma": 81.6}}}, "values": {"mean_surface_energy_J_per_m2": null, "ionisation_energy_eV": null, "electron_affinity_eV": null}, "ground_state": {"method": "r²SCAN", "program": "dft", "energy_above_hull_meV_per_atom": 0, "magnetic_order": "antiferromagnetic"}, "notes_on_the_results": {"notes": ["As cut, the slab has an electric field inside, from a polar cut or from charge that passes between its sides, and it wasn't relaxed. Another termination of this face needn't have one. Such a field tilts a slab's levels, and makes its energy depend on its thickness. So its figures are unreliable, and none is given as a value.", "The remaining notes are on the crystal's structure and ground state.", "Without a U, the gap in r²SCAN of a compound with moments on an open d shell can be several times too narrow."], "on_the_method": {"known_error": "None applies, since it gives no value."}}, "run_times": {"this_property": ["The learned potential PET-OMat, first guess at the structure, which DFT may not use (16 atoms): 11 s on 4 vCPUs (AMD EPYC).", "The learned potential PET-OMat, screening and relaxations of candidate slabs, 5 runs: from 47 s (at most 96 atoms, 1 face) to 5.3 min (at most 96 atoms, 12 faces) on 16 vCPUs, summing to 9.8 min.", "r²SCAN single point, 12 runs (spin-polarised): from 24 s (32 atoms, 6 k-points, cell with vacuum) to 9.9 min (48 atoms, 45 k-points, cell with vacuum) on 16 vCPUs, summing to 46 min.", "r²SCAN single point, 5 runs (spin-polarised, cell with vacuum): from 6.9 min to 12 min (both of those: 80 atoms, 45 k-points) on 32 vCPUs (AMD EPYC), summing to 48 min.", "r²SCAN single point, 2 runs (spin-polarised): 50 s (16 atoms, 126 k-points) and 2.9 min (32 atoms, 18 k-points, cell with vacuum) on 4 vCPUs.", "r²SCAN single point (16 atoms, 810 k-points, spin-polarised): 9 s on one H100 GPU.", "r²SCAN relaxation in a fixed cell, 6 runs (spin-polarised, cell with vacuum): from 37 s (32 atoms, 15 k-points, 5 steps) to 6.0 min (48 atoms, 18 k-points, 6 steps) on 16 vCPUs (AMD EPYC), summing to 15 min.", "r²SCAN single point with band energies, 2 runs (spin-polarised): 11 s (16 atoms, 64 k-points, bands at 1 k-point) and 2.6 min (48 atoms, 18 k-points, bands at 18 k-points, cell with vacuum) on 16 vCPUs (AMD EPYC).", "r²SCAN single point with band energies (16 atoms, 24 k-points, bands at 1 k-point, spin-polarised): 26 s on 4 vCPUs (AMD EPYC).", "HSE06 single point with band energies (16 atoms, 24 k-points, bands at 7 k-points, spin-polarised): 1.9 min on 16 vCPUs (AMD EPYC).", "HSE06 single point (32 atoms, 6 k-points, spin-polarised, cell with vacuum): 41 min on 16 vCPUs (AMD EPYC).", "HSE06 single point (48 atoms, 8 k-points, spin-polarised, cell with vacuum): 7.2 h on 32 vCPUs (AMD EPYC).", "r²SCAN relaxation in a fixed cell, 2 runs (80 atoms, 18 k-points, spin-polarised, cell with vacuum, 4 steps): 3.2 to 4.2 h each on 16 vCPUs (AMD EPYC).", "HSE06 single point, 3 runs (spin-polarised, cell with vacuum): from 8.1 min (32 atoms, 16 k-points) to 27 min (64 atoms, 8 k-points) on 16 vCPUs (AMD EPYC), summing to 53 min.", "HSE06 single point (64 atoms, 8 k-points, spin-polarised, cell with vacuum): 12 min on 32 vCPUs (AMD EPYC).", "HSE06 single point, with its SCF unconverged (48 atoms, 8 k-points, spin-polarised, cell with vacuum): 8.7 min on 32 vCPUs (AMD EPYC).", "r²SCAN single point, 15 runs (spin-polarised): from 25 s (16 atoms, 120 k-points) to 11 min (64 atoms, 54 k-points, cell with vacuum) on 16 vCPUs (AMD EPYC), summing to 68 min.", "r²SCAN single point, 3 runs (96 atoms, spin-polarised, cell with vacuum): from 10 min to 19 min (both of those: 54 k-points) on 32 vCPUs, summing to 44 min.", "r²SCAN relaxation in a fixed cell, 7 runs (spin-polarised, cell with vacuum): from 1.7 min (32 atoms, 20 k-points, 5 steps) to 7.3 min (64 atoms, 24 k-points, 5 steps) on 16 vCPUs (AMD EPYC), summing to 32 min.", "r²SCAN relaxation in a fixed cell, 2 runs (96 atoms, spin-polarised, cell with vacuum, 6 steps): 7.6 min (28 k-points) and 8.3 min (24 k-points) on 32 vCPUs (AMD EPYC).", "Together these used 490 vCPU-hours and 9 s of an H100.", "These runs were for 7 cuts of its faces together."]}}